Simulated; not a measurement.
{"series": "the O 1s line of O that is bonded to two Hf and one Ge at an interface, from that of the amorphous HfO₂ there, by the stack", "what_changes": "the stack, and the atom's own place and strain", "about": "These values are gathered from the members' own records, and the series may have further members that aren't given here. A pair of members is compared in the methods that have both. The methods disagree on it if two put it in opposite orders, each by more than any stated margin, and it's otherwise too close to tell if one is within that margin. Signs are counted likewise. A percentage is null where the mean size is within the margin. Agreement between methods doesn't show that they're right.", "quantities": [{"quantity": "its shift, in eV", "methods_and_checks": ["XPS binding energies by ΔSCF in VASP 6.6.1, with plane waves to 420 eV and PAW potentials, in the screened hybrid HSE06, the meta-GGA r²SCAN and the GGA PBEsol, each self-consistent. A binding energy is the total energy with one core electron taken from one atom, less the ground state's, with the atoms held. The valence electrons relax about the hole. The hole is spherical and has no spin, and the other core electrons are frozen, so there are no multiplets, spin–orbit splittings, satellites or widths. The structures were relaxed beforehand in our DFT code's HSE06. The runs have the one k-point (¼, ¼, ¼). The electron leaves the cell, and the hole's periodic images are removed by this study's own solution of Komsa and Pasquarello's model, with the layers' calculated optical permittivities. That leaves a lone hole at its nearest interface, with the thick layer on each side going on for ever, and with any layer of under 8.5 Å between them as it is. No layer has free carriers. Each binding energy is calculated as a difference from the same line in a gas, and put on an absolute scale by the measured O 1s at 539.9 eV in H₂O (as given in Huang, J. Chem. Theory Comput., 20, 7990, 2024). A shift uses no measured value. The valence edge of Ge is its bulk's, at the layer's middle in the clean stack, in each functional's own bands, and a crystal's includes spin–orbit coupling. Its distance from this cell's last filled level is our DFT code's, with r²SCAN's for PBEsol. A measurement from the Fermi level is higher by that level's height over the edge. Against measurements, this study's HSE06 values (r²SCAN's at metals) were off on average by 0.32 eV (28.4%) in 55 shifts of atoms at interfaces or defects (with the right sign in 50 of the 51 of 0.3 eV or more), 0.33 eV (12.1%) in 16 shifts between layers (with the right sign in 16 of the 16 of 0.3 eV or more) and 0.42 eV (42% of a typical shift of 1 eV) in 38 lines counted from another element's or from a metal's Fermi level. Our marks are 25% with nine right signs in ten for each of the first two groups, and 0.5 eV for the third. By those, the first misses. Without GeO₂'s values, whose miss led us to change Ge's PAW file, the first group was 0.29 eV (26.6%) off, and the first misses. 49 more measured values have no calculated one. A measured peak's assignment to a bonding is itself often inferred, and some were measured on another shell, as Ga's and Ge's 3d. Of the shifts in the first two groups, O's 12 were 0.50 eV (32.1%) off. As a test of the frozen core, HSE06's shifts between gas molecules were set against all-electron ΔSCF in PySCF: O 1s was, on average over 15 shifts, 0.02 eV (1%) off. Each value is one atom's, in one small model, and atoms of one bonding differ by a few tenths of an eV in a glass. The core is frozen but for the hole."], "members": [{"member": "O109 in a stack of HfO₂ on Ge(001), 1.1 Å into the amorphous HfO₂ from interface 2", "HSE06": 0.78, "r²SCAN": 0.75, "PBEsol": 0.67}, {"member": "O95 in a stack of HfO₂ on Ge(001), 1.1 Å into the amorphous HfO₂ from interface 1", "HSE06": 0.13, "r²SCAN": 0.11, "PBEsol": 0.07}], "agreement": {"margin": 0.1, "all methods": {"on_each_member's_sign": {"agree": 1, "disagree": 0, "too_close_to_tell": 1}, "on_each_pair's_order": {"agree": 1, "disagree": 0}}, "r²SCAN against HSE06": {"on_each_member's_sign": {"agree": 2, "disagree": 0}, "on_each_pair's_order": {"agree": 1, "disagree": 0}, "mean_difference": -0.025, "mean_absolute_difference_as_percent_of_the_mean_size": 5.5, "mean_absolute_difference_in_changes_between_members_as_percent_of_their_mean_size": 1.5}, "PBEsol against HSE06": {"on_each_member's_sign": {"agree": 1, "disagree": 0, "too_close_to_tell": 1}, "on_each_pair's_order": {"agree": 1, "disagree": 0}, "mean_difference": -0.085, "mean_absolute_difference_as_percent_of_the_mean_size": 18.7, "mean_absolute_difference_in_changes_between_members_as_percent_of_their_mean_size": 7.7}}}]}